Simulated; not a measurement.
{"formula": "Ac2OsO6", "space_group": "P2_1/c", "property": "orbital make-up of the electronic states", "method": {"name": "r²SCAN, with Löwdin's projections of the states", "program": "our DFT code", "known_error": "In our tests on 61 crystals, our DFT code and VASP agreed within 0.05 eV on a centre and 1 point on a share nine times in ten, but another choice of orbitals often changes a share by 10 to 60% of itself, and typically moves a centre by 0.1 eV, or by 0.3 for an early metal's d and 0.7 for a metal's p."}, "notes": ["Our DFT code projects the states on free atoms' orbitals, made orthogonal by Löwdin's method, and our own script averages over energy, so counts and shares are approximate.", "A shell's centre is the mean energy of the middle 80% of its filled states, over all its element's atoms, and its marks are the means around their 10% and 90% points. Its count includes its share of the bonds, so a formally empty shell has one too.", "What a shell has below the lowest energy that is counted, as in the 2s bands of N, O and F, is left out, so its count can be short.", "Energies are from the valence-band top, and states are counted down to −12 eV. A shell may have gaps between its marks, so its centre is a mean and needn't be a level. Weight in a distant band can pull a mark far out, and the centre too.", "The shares of the highest filled and the lowest empty state are means over any states that are degenerate with them. Those within 0.3 eV can differ, since a flatter band nearby can outweigh that state.", "The rest of the states lies in shells that aren't named, such as most elements' outer s, or in no orbital, as between the atoms. Most metals' empty p shells aren't projected on, so their neighbours' counts and shares take in part of that weight.", "The d shell of Ac is wide enough to take in part of the neighbours' states, so its weight in the filled states can be too high.", "The f shell of Ac is empty in the free atom, so its count is mixed in from other states, and its weight in the filled states depends much on the projection.", "These states are calculated without spin–orbit coupling, which would split Os 5d.", "The remaining notes are on the crystal's structure and ground state.", "The magnetic orders were compared without spin–orbit coupling, which is strong on Os, and can change which is lowest.", "r²SCAN can choose the wrong magnetic order, or give one to a crystal that really has none."], "caution": "The crystal's structure or ground state is in some doubt; see the notes after the results.", "values": {"filled_shells": {"Ac 6d": {"electrons_per_atom": 1.0, "centre_eV": -3.87, "lower_mark_eV": -6.2, "upper_mark_eV": -1.8}, "Ac 5f": {"electrons_per_atom": 0.4, "centre_eV": -3.32, "lower_mark_eV": -5.9, "upper_mark_eV": -1.7}, "Os 5d": {"electrons_per_atom": 5.0, "centre_eV": -5.2, "lower_mark_eV": -6.4, "upper_mark_eV": -0.2}, "O 2p": {"electrons_per_atom": 4.7, "centre_eV": -3.32, "lower_mark_eV": -6.0, "upper_mark_eV": -1.7}}, "shares_within_0.3_eV_of_the_valence_band_top_percent": {"O 2p": 46, "Os 5d": 45, "Ac 6d": 4, "Ac 5f": 2, "the rest": 3}, "shares_within_0.3_eV_of_the_conduction_band_bottom_percent": {"Os 5d": 48, "O 2p": 42, "Ac 6d": 5, "Ac 5f": 2, "the rest": 3}, "shares_of_the_highest_filled_state_percent": {"O 2p": 49, "Os 5d": 43, "Ac 6d": 4, "Ac 5f": 2, "the rest": 3}, "shares_of_the_lowest_empty_state_percent": {"Os 5d": 50, "O 2p": 40, "Ac 6d": 5, "Ac 5f": 2, "the rest": 3}}, "structure": {"cell": {"a": 5.666, "b": 6.532, "c": 9.118, "beta": 122}, "sites": [["Ac", "4e", 0.2865, 0.0909, 0.7469], ["Os", "2a", 0, 0, 0], ["O", "4e", 0.1165, 0.0449, 0.234], ["O", "4e", 0.1886, 0.7416, 0.0603], ["O", "4e", 0.3385, 0.1452, 0.0457]], "relaxed_in": "r²SCAN", "starting_structure": "a calculated one from the Alexandria database"}, "ground_state": {"method": "r²SCAN", "program": "our DFT code", "energy_above_hull_meV_per_atom": 6, "magnetic_order": "antiferromagnetic"}, "notes_on_the_results": {"notes": ["The remaining notes are on the crystal's structure and ground state.", "Without a U, the gap in r²SCAN of a compound with moments on an open d shell can be several times too narrow."]}, "run_times": {"this_property": ["Our DFT code, r²SCAN single point with density of states (18 atoms, 100 k-points, 630-point k-mesh for the density of states, spin-polarised): 2.4 min on 16 vCPUs (AMD EPYC)."]}}